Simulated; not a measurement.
{"subject": "A step of wet etching: the Si–C bond of Si(OSiH₃)₃–CH₃, attacked in water by water, helped by NH₃, with 3 further water molecules", "context": "The cluster is a free molecule that stands for one site of a low-k organosilicate, with no lattice to hold it. The etchant is met in ammonia and the SC-1 clean. Clusters and etchants are crossed systematically, so this needn't be a workable etch, and one step's rate isn't a film's etch rate.", "cluster_smiles": "[SiH3]O[Si:1](O[SiH3])(O[SiH3])[CH3:2]", "etchant_smiles": "[OH2:3].N", "numbered_atoms": "1 is the centre, 2 leaves it, and 3 or an atom like it attacks. Protons on N, O, S and halogens are free to move, so the names are of the starting forms.", "total_charge": 0, "method": {"search": "A learned potential (OrbMol-v2), with a correction for the solvent that we fitted to DFT, searched at random for the complexes, intermediates and saddles, with protons passing directly or by way of the other molecules. It kept only paths on which the named etchant breaks the named bond, though a water may bind the centre too, and which leave the cluster's other bonds whole. So an attack by another of the molecules, on another bond or on a capping group may be faster. Most of that search ran on a quicker network that we taught to copy the potential, which then refined the lowest. All structures are closed shells, so no path by way of radicals, or of the solid's own electrons and holes, was searched.", "structures_and_vibrations": "B3LYP-D4 in PySCF, in a C-PCM continuum of water with SMD's radii (but at least 2 Å for metals), then converged the lowest candidates, followed each saddle downhill to both its ends by relaxations in short steps, and gave the vibrations, by differences of its forces. Its basis is def2-SVP on H to F, and def2-TZVP on heavier atoms without the main groups' f functions, with diffuse functions on N, chalcogens and halogens. Every structure, vibration and energy here is from DFT or beyond. ", "energies": "Final energies are single points by PySCF, in the def2-TZVPD basis with density fitting, in SMD's continuum of water at 25 °C, with SMD18's radii for Br and I and at least 2 Å for each metal. Elements past Kr have def2's scalar-relativistic core potentials, and there is no other relativity, no spin–orbit coupling and no counterpoise correction. The second continuum is C-PCM, with 1.2 times the van der Waals radii (1.32 Å for H, and at least 2.4 Å for metals) and no surface tensions. The values in a vacuum are on the same structures. There most ions with two or more negative charges don't bind their last electrons, which only the basis holds in. CCSD(T) is a composite estimate of its basis limit in a vacuum, with ωB97M-V's solvation energy added: Hartree–Fock in quadruple zeta, MP2's correlation extrapolated from triple and quadruple zeta (both by PySCF), and Psi4's DLPNO-CCSD(T) less its local MP2 in triple zeta, with its normal cut-offs, but for a tight one on pairs and looser ones on triples. The bases are jun-cc-pV(n+d)Z for H, B to F and Al to Cl, cc-pwCVnZ for the d block, and aug-cc-pwCVnZ less its highest diffuse shell for the heavier p block, with core potentials from Cu on. The d block's outer cores and the heavier p block's d shells are correlated, and other cores are frozen. On 14 small reactions of ours, the local approximation was 0.014 eV (0.6% of their mean size) from canonical CCSD(T) on average, and at most 0.04 eV (3%), and bound every complex a little too weakly.", "charges_and_bond_orders": "Charges, Wiberg's bond orders (both in intrinsic atomic orbitals) and frontier levels are ωB97M-V's in SMD. Atoms are numbered by their lines in that point's own structure, and angles are in degrees.", "free_energies": "A free energy adds to each method's energy the zero-point and thermal terms of a rigid rotor and harmonic oscillator, with Grimme's free-rotor entropy for soft modes, at 1 mol/L. Each state is the lowest arrangement that was found for it, with no symmetry number or entropy of conformers, so values are for one bond. Changes of conformer and of hydrogen bonds, the moves of protons away from an intermediate's centre or within the reactants' and products' complexes, and a metal's uptake of water are all taken to be fast.", "barriers_and_rates": "The barrier is the largest rise in free energy along the path, from the separate reactants, their complex, or any intermediate that is reached before that rise's top. B3LYP-D4, with estimated thermal terms, judges which minima off the path are so reached. But where such a minimum seemed deep enough to raise the barrier, and its way in lay within about 30 kJ/mol of that top, ωB97M-V at 25 °C settles it for all methods. Every method's barrier is along the path that is lowest by ωB97M-V, which needn't be its own lowest. Rates are Eyring's, with no tunnelling or recrossing. The continuum is that of pure water at 25 °C at every temperature, which is a rough stand-in for a hot or concentrated bath, and its own entropy is counted in the energy. Bringing molecules together costs a gas's entropy here, so a barrier from the separate reactants probably grows too fast with temperature, by roughly 15 kJ/mol in 100 K, and these rates give no reliable activation energy."}, "known_errors": "These calculations missed their check against measurements, in every method. On 31 measured rates of molecules in water, ωB97M-V's barriers are 13 kJ/mol (17%) off on average, which is over a hundredfold in rate. It orders 49 of 53 clearly different pairs of molecules' rates rightly, but its differences are about as far off as the measured ones are large. Against 19 etch rates of Si, Ge and their compounds, each taken as one site's barrier, it's 27 kJ/mol (30%) off, and orders only 16 of 21 clear pairs rightly, so it doesn't predict selectivities. Its 22 activation energies are 30 kJ/mol (51%) too low on average. No molecule tested an oxidation, fluoride's attack on Si, or any bond of Si or Ge but Si–O, and nothing tested HfO₂, ZrO₂, a low-k film or any III–V compound but AlN. Water's own path also runs in such a bath, so a barrier above water's doesn't mean that this etchant slows the step. In our own tests, three new searches in place of the one, with an earlier and less thorough way of following them up, moved 102 barriers by 4 kJ/mol (6%) on average, 13 of them by over 10, and by at most 26. Converging and vibrating the structures again in a triple-zeta basis on every atom moved 21 smaller cases' barriers by 1.2 kJ/mol (1.4%) on average, and by at most 4. The forces leave out the grid's response. Adding it, on a finer grid, moved 34 structures' free energies by 0.3 kJ/mol on average (0.4% of a typical barrier), and by at most 3.", "separate_reactants": {"about": "The zero of every level is the cluster alone at 1 mol/L, and the etchant together with its waters at 1 mol/L, each in the continuum.", "cluster": {"centre": "Si2", "centre's_charge": 1.84, "centre's_neighbours": [{"atoms": "Si2–C1", "group": "CH₃, which leaves", "length_ang": 1.834, "bond_order": 0.82, "charge": -0.93}, {"atoms": "Si2–O3", "group": "O(Si)", "length_ang": 1.637, "bond_order": 0.72, "charge": -1.01, "hydrogen_bonds_accepted": 0, "angle_from_the_leaving_atom": 111}, {"atoms": "Si2–O5", "group": "O(Si)", "length_ang": 1.637, "bond_order": 0.72, "charge": -1.01, "hydrogen_bonds_accepted": 0, "angle_from_the_leaving_atom": 111}, {"atoms": "Si2–O7", "group": "O(Si)", "length_ang": 1.637, "bond_order": 0.72, "charge": -1.01, "hydrogen_bonds_accepted": 0, "angle_from_the_leaving_atom": 111}], "highest_filled_eV": -10.901, "lowest_empty_eV": 0.839}, "etchant_with_its_waters": {"molecules": "NH₃ + 4 H₂O", "highest_filled_eV": -10.638, "imaginary_modes_counted_as_real_per_cm": ["34i"]}}, "mechanism": "associative: the centre takes a new group, and the bond breaks afterwards", "lowest_path_found": [{"point": "the reactants' complex", "molecules": "Si₄CH₁₂O₃ + NH₃ + 4 H₂O", "free_energy_at_25_C_kJ_per_mol": {"ωB97M-V": 34.3, "PBE0-D3(BJ)": 32.3, "r²SCAN-D4": 32.2, "LC-ωPBE-D3(BJ)": 32.1, "ωB97M-V in C-PCM": 45.4}, "energy_without_thermal_terms_by_ωB97M-V_kJ_per_mol": -35.4, "centre": "Si3", "centre's_charge": 1.83, "centre's_neighbours": [{"atoms": "Si3–C8", "group": "CH₃, which leaves", "length_ang": 1.835, "bond_order": 0.82, "charge": -0.93}, {"atoms": "Si3–O2", "group": "O(Si)", "length_ang": 1.645, "bond_order": 0.71, "charge": -1.0, "hydrogen_bonds_accepted": 1, "angle_from_the_leaving_atom": 110}, {"atoms": "Si3–O4", "group": "O(Si)", "length_ang": 1.633, "bond_order": 0.73, "charge": -1.01, "hydrogen_bonds_accepted": 0, "angle_from_the_leaving_atom": 112}, {"atoms": "Si3–O6", "group": "O(Si)", "length_ang": 1.635, "bond_order": 0.73, "charge": -1.0, "hydrogen_bonds_accepted": 0, "angle_from_the_leaving_atom": 111}]}, {"point": "saddle 1", "what": "Between the two ends of its descents, Si3–O12 forms and H33 moves from O12 to N10.", "unstable_mode_per_cm": "516i", "that_mode_mostly_changes": ["N10–H33", "O12–H33"], "free_energy_at_25_C_kJ_per_mol": {"ωB97M-V": 69.9, "PBE0-D3(BJ)": 69.9, "r²SCAN-D4": 62.4, "LC-ωPBE-D3(BJ)": 66.4, "ωB97M-V in C-PCM": 76.1}, "energy_without_thermal_terms_by_ωB97M-V_kJ_per_mol": 5.6, "centre": "Si3", "centre's_charge": 1.76, "centre's_neighbours": [{"atoms": "Si3–C8", "group": "CH₃, which leaves", "length_ang": 1.866, "bond_order": 0.8, "charge": -0.9}, {"atoms": "Si3–O2", "group": "O(Si)", "length_ang": 1.667, "bond_order": 0.68, "charge": -1.0, "hydrogen_bonds_accepted": 0, "angle_from_the_leaving_atom": 119}, {"atoms": "Si3–O4", "group": "O(Si)", "length_ang": 1.777, "bond_order": 0.52, "charge": -1.0, "hydrogen_bonds_accepted": 1, "angle_from_the_leaving_atom": 96}, {"atoms": "Si3–O6", "group": "O(Si)", "length_ang": 1.68, "bond_order": 0.66, "charge": -1.0, "hydrogen_bonds_accepted": 1, "angle_from_the_leaving_atom": 123}, {"atoms": "Si3–O12", "group": "OH₂", "length_ang": 1.944, "bond_order": 0.39, "charge": -0.76, "hydrogen_bonds_accepted": 0, "angle_from_the_leaving_atom": 89}], "other_changing_bonds": [{"atoms": "N10–H33", "length_ang": 1.359, "bond_order": 0.37}, {"atoms": "O12–H33", "length_ang": 1.151, "bond_order": 0.48}]}, {"point": "intermediate 1", "what": "an adduct", "molecules": "Si₄CH₁₃O₄⁻ + NH₄⁺ + 3 H₂O", "free_energy_at_25_C_kJ_per_mol": {"ωB97M-V": 58.8, "PBE0-D3(BJ)": 59.3, "r²SCAN-D4": 54.6, "LC-ωPBE-D3(BJ)": 58.5, "ωB97M-V in C-PCM": 61.6}, "energy_without_thermal_terms_by_ωB97M-V_kJ_per_mol": -22.8, "centre": "Si3", "centre's_charge": 1.76, "centre's_neighbours": [{"atoms": "Si3–C8", "group": "CH₃, which leaves", "length_ang": 1.878, "bond_order": 0.77, "charge": -0.91}, {"atoms": "Si3–O2", "group": "O(Si)", "length_ang": 1.806, "bond_order": 0.51, "charge": -1.03, "hydrogen_bonds_accepted": 0, "angle_from_the_leaving_atom": 94}, {"atoms": "Si3–O4", "group": "O(Si)", "length_ang": 1.799, "bond_order": 0.5, "charge": -1.01, "hydrogen_bonds_accepted": 1, "angle_from_the_leaving_atom": 94}, {"atoms": "Si3–O6", "group": "O(Si)", "length_ang": 1.691, "bond_order": 0.66, "charge": -1.0, "hydrogen_bonds_accepted": 0, "angle_from_the_leaving_atom": 122}, {"atoms": "Si3–O11", "group": "OH", "length_ang": 1.718, "bond_order": 0.64, "charge": -0.84, "hydrogen_bonds_accepted": 2, "angle_from_the_leaving_atom": 119}]}, {"point": "saddle 2", "what": "Between the two ends of its descents, Si3–C8 breaks and H35 moves from O13 to C8.", "unstable_mode_per_cm": "796i", "that_mode_mostly_changes": ["C8–H35", "O13–H35"], "free_energy_at_25_C_kJ_per_mol": {"ωB97M-V": 169.9, "PBE0-D3(BJ)": 166.7, "r²SCAN-D4": 157.1, "LC-ωPBE-D3(BJ)": 175.6, "ωB97M-V in C-PCM": 175.6}, "energy_without_thermal_terms_by_ωB97M-V_kJ_per_mol": 101.3, "centre": "Si3", "centre's_charge": 1.86, "centre's_neighbours": [{"atoms": "Si3–C8", "group": "CH₃, which leaves", "length_ang": 2.555, "bond_order": 0.23, "charge": -1.01}, {"atoms": "Si3–O2", "group": "O(Si)", "length_ang": 1.697, "bond_order": 0.61, "charge": -1.0, "hydrogen_bonds_accepted": 1, "angle_from_the_leaving_atom": 173}, {"atoms": "Si3–O4", "group": "O(Si)", "length_ang": 1.638, "bond_order": 0.71, "charge": -1.0, "hydrogen_bonds_accepted": 0, "angle_from_the_leaving_atom": 87}, {"atoms": "Si3–O6", "group": "O(Si)", "length_ang": 1.642, "bond_order": 0.71, "charge": -1.0, "hydrogen_bonds_accepted": 0, "angle_from_the_leaving_atom": 86}, {"atoms": "Si3–O13", "group": "OH", "length_ang": 1.662, "bond_order": 0.7, "charge": -0.91, "hydrogen_bonds_accepted": 2, "angle_from_the_leaving_atom": 74}], "other_changing_bonds": [{"atoms": "C8–H35", "length_ang": 1.654, "bond_order": 0.23}, {"atoms": "O13–H35", "length_ang": 1.07, "bond_order": 0.57}]}, {"point": "the products' complex", "molecules": "Si₄H₉O₄⁻ + CH₄ + NH₄⁺ + 3 H₂O", "free_energy_at_25_C_kJ_per_mol": {"ωB97M-V": -70.2, "PBE0-D3(BJ)": -69.7, "r²SCAN-D4": -81.9, "LC-ωPBE-D3(BJ)": -71.7, "ωB97M-V in C-PCM": -65.0}, "energy_without_thermal_terms_by_ωB97M-V_kJ_per_mol": -129.4, "centre": "Si3", "centre's_charge": 1.89, "centre's_neighbours": [{"atoms": "Si3–C8", "group": "CH₄, which leaves", "length_ang": 3.893, "bond_order": 0, "charge": -0.67}, {"atoms": "Si3–O2", "group": "O(Si)", "length_ang": 1.641, "bond_order": 0.68, "charge": -1.02, "hydrogen_bonds_accepted": 0}, {"atoms": "Si3–O4", "group": "O(Si)", "length_ang": 1.646, "bond_order": 0.69, "charge": -1.02, "hydrogen_bonds_accepted": 0}, {"atoms": "Si3–O6", "group": "O(Si)", "length_ang": 1.641, "bond_order": 0.69, "charge": -1.02, "hydrogen_bonds_accepted": 0}, {"atoms": "Si3–O13", "group": "O", "length_ang": 1.583, "bond_order": 0.93, "charge": -1.03, "hydrogen_bonds_accepted": 3}]}], "barrier": {"at_25_C_kJ_per_mol": {"ωB97M-V": 169.9, "PBE0-D3(BJ)": 166.7, "r²SCAN-D4": 157.1, "LC-ωPBE-D3(BJ)": 175.6, "ωB97M-V in C-PCM": 175.6}, "range_over_the_methods_kJ_per_mol": 18.5, "that_range_as_percent_of_ωB97M-V's_barrier": 11, "by_ωB97M-V_it_runs": "from the separate reactants to saddle 2", "its_parts_by_ωB97M-V_kJ_per_mol": {"energy_in_a_vacuum": 123.0, "the_continuum": -21.7, "zero_point_energy": 6.4, "thermal_enthalpy": -4.7, "minus_T_times_entropy": 66.9}, "the_same_rise_by_the_structures'_B3LYP-D4_kJ_per_mol": 190.1}, "rates": [{"celsius": 25, "barrier_by_ωB97M-V_kJ_per_mol": 169.9, "log10_of_the_rate_per_second_with_1_mol_per_L_of_etchant": {"ωB97M-V": -17.0, "PBE0-D3(BJ)": -16.4, "r²SCAN-D4": -14.7, "LC-ωPBE-D3(BJ)": -18.0, "ωB97M-V in C-PCM": -18.0}, "log10_of_the_dilute_rate_constant_from_the_separate_reactants_by_ωB97M-V_L_per_mol_s": -17.0}, {"celsius": 80, "barrier_by_ωB97M-V_kJ_per_mol": 181.7, "log10_of_the_rate_per_second_with_1_mol_per_L_of_etchant": {"ωB97M-V": -14.0, "PBE0-D3(BJ)": -13.5, "r²SCAN-D4": -12.1, "LC-ωPBE-D3(BJ)": -14.8, "ωB97M-V in C-PCM": -14.8}}], "net_reaction": {"about": "That bond's reaction with the neutral reagent, between separate molecules in the continuum with no explicit water, each at 1 mol/L but for water, which is pure. Against eight measured equilibria, ωB97M-V's net reactions are 28 kJ/mol (109%) too favourable for the four in which HF replaces a borate's OH, and 6 (47%) off on average for the rest.", "smiles": "C[Si](O[SiH3])(O[SiH3])O[SiH3] + O >> C + O[Si](O[SiH3])(O[SiH3])O[SiH3]", "free_energy_at_25_C_kJ_per_mol": {"ωB97M-V": -94.9, "PBE0-D3(BJ)": -88.9, "r²SCAN-D4": -99.1, "LC-ωPBE-D3(BJ)": -89.6, "CCSD(T)": -96.8, "ωB97M-V in C-PCM": -103.2}, "energy_without_thermal_terms_by_ωB97M-V_kJ_per_mol": -84.5}, "starts_in_the_search": 8184, "series": ["Si–CH₃, with OH or OSiH₃ on the centre, in which what changes is the number of OSiH₃ groups on the centre", "Si(OSiH₃)₃–CH₃ with each etchant"], "structures_ang": {"the separate cluster": ["C -0.436 2.514 -1.015", "Si -0.142 0.832 -0.345", "O -1.552 0.116 0.077", "Si -2.288 -0.923 1.121", "O 0.814 0.897 0.982", "Si 1.932 0.108 1.898", "O 0.594 -0.116 -1.459", "Si 0.783 -1.652 -2.021", "H 0.515 2.979 -1.320", "H -0.908 3.155 -0.255", "H -1.099 2.469 -1.893", "H -1.984 -0.538 2.520", "H -1.806 -2.304 0.877", "H -3.748 -0.852 0.884", "H 2.375 1.025 2.972", "H 1.325 -1.108 2.493", "H 3.090 -0.284 1.059", "H -0.543 -2.267 -2.273", "H 1.557 -1.586 -3.281", "H 1.519 -2.465 -1.022"], "the reactants' complex": ["Si 0.045 -1.190 2.829", "O -0.716 -0.971 1.374", "Si -0.644 -1.474 -0.190", "O -0.013 -0.240 -1.053", "Si 0.751 0.222 -2.435", "O 0.381 -2.746 -0.267", "Si 1.949 -3.238 -0.402", "C -2.317 -1.940 -0.782", "O -2.071 1.584 1.237", "N 2.519 1.080 1.044", "O 0.385 2.761 0.896", "O -2.880 1.818 -1.376", "O -0.628 3.526 -1.608", "H 1.432 -1.660 2.601", "H -0.698 -2.194 3.625", "H 0.056 0.109 3.535", "H 1.462 -0.947 -3.014", "H -0.240 0.726 -3.413", "H 1.731 1.281 -2.108", "H 2.848 -2.059 -0.382", "H 2.266 -4.130 0.736", "H 2.116 -3.973 -1.677", "H -2.719 -2.781 -0.196", "H -3.009 -1.088 -0.686", "H -2.280 -2.238 -1.842", "H -1.822 0.656 1.398", "H -1.197 2.040 1.165", "H 2.400 0.193 0.552", "H 3.332 1.537 0.625", "H 2.782 0.848 2.005", "H 1.173 2.124 0.961", "H 0.597 3.499 1.487", "H -2.721 0.970 -1.817", "H -2.641 1.659 -0.428", "H -0.204 3.284 -0.756", "H -1.424 2.952 -1.638"], "saddle 1": ["Si -0.893 2.690 2.085", "O -0.344 2.052 0.680", "Si 0.304 0.654 0.042", "O -0.496 0.927 -1.521", "Si -1.344 2.226 -2.048", "O -0.554 -0.772 0.273", "Si -1.991 -1.303 -0.339", "C 2.043 0.691 -0.633", "O 1.158 -3.026 0.506", "N -0.377 -1.024 3.462", "O 0.415 -0.818 -3.399", "O 1.037 0.190 1.782", "O 1.772 -2.895 -2.218", "H -1.611 3.945 1.760", "H 0.226 2.999 3.011", "H -1.827 1.755 2.761", "H -2.587 2.456 -1.270", "H -1.728 1.957 -3.459", "H -0.536 3.474 -2.023", "H -1.853 -1.807 -1.726", "H -2.424 -2.424 0.530", "H -3.023 -0.240 -0.297", "H 2.750 1.135 0.084", "H 2.378 -0.342 -0.823", "H 2.101 1.244 -1.581", "H 0.601 -2.230 0.605", "H 1.401 -3.009 -0.448", "H -0.224 -2.033 3.383", "H -1.368 -0.851 3.272", "H -0.199 -0.761 4.434", "H 1.026 -0.315 -3.958", "H 0.081 -0.164 -2.734", "H 0.400 -0.347 2.577", "H 1.675 0.793 2.190", "H 1.300 -2.127 -2.630", "H 2.713 -2.695 -2.328"], "intermediate 1": ["Si 2.171 -2.192 2.516", "O 1.007 -1.844 1.448", "Si 0.005 -0.472 0.832", "O -1.071 0.743 0.058", "Si -2.684 0.653 -0.190", "O -1.382 -1.326 1.287", "Si -1.572 -2.823 1.934", "C 0.803 0.786 1.976", "O -0.597 -0.481 -3.086", "N 0.227 2.793 -1.211", "O 0.703 -0.736 -0.715", "O -0.869 2.156 -3.753", "O 2.615 1.205 -1.354", "H 2.384 -3.665 2.553", "H 1.834 -1.752 3.899", "H 3.473 -1.557 2.159", "H -3.056 1.849 -0.999", "H -3.479 0.710 1.064", "H -3.107 -0.545 -0.962", "H -1.069 -3.902 1.050", "H -3.038 -3.015 2.094", "H -0.953 -2.960 3.276", "H 0.559 0.539 3.023", "H 1.902 0.750 1.890", "H 0.477 1.818 1.787", "H -0.159 -0.573 -2.202", "H -1.451 -0.930 -2.993", "H 1.286 -1.510 -0.693", "H -0.306 2.088 -0.636", "H 1.218 2.486 -1.233", "H -0.153 2.762 -2.181", "H 0.146 3.733 -0.815", "H -0.784 1.187 -3.560", "H -0.307 2.308 -4.528", "H 1.993 0.475 -1.127", "H 3.235 1.239 -0.610"], "saddle 2": ["Si 2.246 0.554 1.709", "O 0.841 0.755 0.881", "Si -0.544 -0.219 0.758", "O -1.662 0.935 1.079", "Si -3.176 1.439 0.694", "O -0.198 -1.234 2.000", "Si -0.355 -2.767 2.567", "C -2.512 -1.776 0.278", "O -0.856 1.256 -2.684", "N 3.038 1.414 -2.143", "O 2.134 -1.210 -1.788", "O 0.820 2.769 -1.057", "O -0.357 -0.719 -0.816", "H 2.052 0.740 3.168", "H 2.835 -0.788 1.470", "H 3.191 1.586 1.214", "H -3.451 1.250 -0.751", "H -3.247 2.886 1.011", "H -4.198 0.724 1.494", "H -0.146 -3.760 1.487", "H 0.691 -2.952 3.602", "H -1.684 -2.975 3.186", "H -2.367 -2.870 0.188", "H -2.935 -1.605 1.284", "H -3.312 -1.503 -0.438", "H 3.194 1.615 -3.136", "H -1.803 1.449 -2.621", "H 2.764 0.406 -2.021", "H 3.902 1.606 -1.625", "H 2.262 2.019 -1.774", "H 2.620 -1.677 -1.091", "H 1.221 -1.085 -1.423", "H 0.788 2.155 -0.290", "H 0.159 2.386 -1.680", "H -1.243 -1.301 -0.670", "H -0.714 0.501 -2.062"], "the products' complex": ["Si -1.406 1.326 2.436", "O -1.362 1.042 0.822", "Si -0.493 0.947 -0.567", "O -0.631 2.416 -1.297", "Si -1.633 3.713 -1.422", "O -1.274 -0.139 -1.517", "Si -2.692 -0.892 -1.850", "C -0.768 -2.605 1.002", "O 3.007 -2.543 1.293", "N 1.884 -1.823 -1.232", "O 2.042 -0.090 1.994", "O 2.980 2.161 -1.200", "O 1.026 0.550 -0.363", "H -2.731 1.902 2.769", "H -0.343 2.284 2.829", "H -1.224 0.059 3.185", "H -2.927 3.311 -2.030", "H -1.891 4.297 -0.082", "H -0.974 4.721 -2.284", "H -3.394 -0.175 -2.944", "H -3.566 -0.922 -0.653", "H -2.401 -2.278 -2.286", "H -0.585 -3.419 1.719", "H -0.669 -2.992 -0.023", "H -1.781 -2.207 1.148", "H 1.514 -0.856 -0.950", "H 2.688 -1.671 1.643", "H 1.111 -2.414 -1.553", "H 2.323 -2.251 -0.389", "H 2.576 -1.740 -1.982", "H 2.702 0.582 2.218", "H 1.647 0.204 1.121", "H 2.224 1.582 -0.900", "H 2.554 2.933 -1.599", "H -0.036 -1.804 1.161", "H 2.504 -3.210 1.784"]}, "run_times": ["search by a learned potential (OrbMol-v2) plus a model of solvation (36 atoms): 1,063 s on 32 vCPUs (AMD EPYC).", "convergence of saddles, with the descents to their ends, by B3LYP-D4 in C-PCM water, in PySCF, 2 runs (36 atoms): 1,513 to 1,534 s each on 16 vCPUs (AMD EPYC, Intel Xeon).", "relaxation of the lowest candidates by B3LYP-D4 in C-PCM water, in PySCF, 3 runs (36 atoms): 556 to 907 s each on 16 vCPUs (AMD EPYC, Intel Xeon).", "vibrations by B3LYP-D4 in C-PCM water, in PySCF, 5 runs (36 atoms): 1,156 to 1,540 s each on 32 vCPUs (AMD EPYC, Intel Xeon).", "search by a learned potential (OrbMol-v2) plus a model of solvation, 3 runs (16 to 20 atoms): 213 to 433 s each on 16 vCPUs (AMD EPYC).", "relaxation of the lowest candidates by B3LYP-D4 in C-PCM water, in PySCF, 2 runs (18 to 20 atoms): 205 to 395 s each on 8 vCPUs (AMD EPYC).", "vibrations by B3LYP-D4 in C-PCM water, in PySCF, 2 runs (18 to 20 atoms): 315 to 328 s each on 16 vCPUs (AMD EPYC).", "relaxation of the lowest candidates by B3LYP-D4 in C-PCM water, in PySCF, 3 runs (3 to 16 atoms): 17 to 155 s each on 4 vCPUs (AMD EPYC).", "vibrations by B3LYP-D4 in C-PCM water, in PySCF, 3 runs (3 to 16 atoms): 7 to 267 s each on 4 vCPUs (AMD EPYC).", "search by a learned potential (OrbMol-v2) plus a model of solvation, 2 runs (3 to 5 atoms): 10 to 12 s each on 4 vCPUs (AMD EPYC).", "def2-TZVPD single points in PySCF, in four functionals in SMD water, and in ωB97M-V also in C-PCM and a vacuum, 5 runs (36 atoms): 814 to 1,237 s each on 8 vCPUs (AMD EPYC, Intel Xeon).", "def2-TZVPD single points in PySCF, in four functionals in SMD water, and in ωB97M-V also in C-PCM and a vacuum, 5 runs (3 to 20 atoms): 18 to 327 s each on 4 vCPUs (AMD EPYC)."]}